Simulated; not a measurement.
{"formula": "Cd2Ru2O7", "space_group": "Fd-3m", "property": "refractive index and optical absorption", "method": {"name": "r²SCAN by independent particles, moved to HSE06's gap, without excitons, local fields, phonons or spin–orbit coupling", "program": "dft", "known_error": "We have no test on magnets, and in our tests on 54 other crystals with direct gaps over 1.2 eV, it missed the refractive index measured below the gap by 3% on average."}, "notes": ["The onsets share the error of HSE06's gap. In our one test on a magnet of a 4d or 5d metal HSE06's gap was about 2 eV wider than the measured one, and in 44 magnetic insulators of 3d metals it missed by 0.7 eV on average.", "The remaining notes are on the crystal's structure and ground state.", "r²SCAN can choose the wrong magnetic order, or give one to a crystal that really has none."], "caution": "Some of these results are doubtful; see the notes after them.", "values": {"refractive_index_at_long_wavelengths": 3.22, "electronic_permittivity": 10.4, "refractive_index_at_589_nm": 4.57, "abbe_number": null, "onset_of_direct_absorption_at_1_per_μm_eV": 1.68, "onset_above_band_gap_eV": 0.19, "onset_of_direct_absorption_at_10_per_μm_eV": 1.96, "direct_absorption_at_589_nm_per_μm": 23, "efficiency_of_an_ideal_solar_cell_0.5_μm_thick_by_direct_absorption_percent": 25.8}, "structure": {"origin_choice": 2, "cell": {"a": 10.135}, "sites": [["Cd", "16c", 0, 0, 0], ["Ru", "16d", 0.5, 0.5, 0.5], ["O", "8a", 0.125, 0.125, 0.125], ["O", "48f", 0.4301, 0.125, 0.125]], "relaxed_in": "r²SCAN", "starting_structure": "a calculated one from the Materials Project"}, "ground_state": {"method": "r²SCAN", "program": "dft", "energy_above_hull_meV_per_atom": 0, "magnetic_order": "antiferromagnetic"}, "notes_on_the_results": {"notes": ["Every transition is moved up by 1.04 eV, which makes the least direct gap 1.54 eV, as in HSE06. The band gap in HSE06 is 1.49 eV, and without phonons nothing is absorbed between the two.", "The transition across r²SCAN's least direct gap is forbidden or nearly so: its Kane energy 2|p|²/m is under 0.01 eV. The first transition at that point whose mean Kane energy is 1 eV or more lies 1.69 eV higher.", "The polarisations' onsets lie close together: their spread, from where one reaches 1 per μm to where all do, is 0.02 eV.", "Up to 9 eV, the mean ε₂, smoothed, has peaks of 16 at 2.4 eV, 4.6 at 4.9 eV, 6.0 at 5.9 eV and 5.1 at 7.8 eV.", "Light of 589 nm lies above the direct gap, so the index there is the real part of a complex one, which we haven't tested and which can change fast with the wavelength. The mean index doesn't rise from 656 nm to 486, where it is 4.29 and 3.55, so it has no Abbe number.", "Sunlight (AM1.5G) offers 29.5 mA/cm² above the band gap of 1.49 eV, of which a film 500 nm thick on a mirror, with no reflection at its front, absorbs 23.7 by direct transitions. With only the radiative loss of a perfect absorber with that gap, a film's efficiency would be 25.8%. That is as uncertain as the absorption near the edge.", "The shift exceeds the gap that it corrects, so the strength of the absorption near the edge is uncertain. Where that absorption is strong, the index is uncertain too, even at long wavelengths. In a magnet one shift for all transitions is crude, and those within an ion's own shell, which colour many such crystals, are missing. Its magnetic order, with its orbitals, has less symmetry than the given structure, and so adds to any difference between polarisations. Domains, or warmth, would average that part out.", "The order of its spins splits polarisations that the given structure makes alike, so the spread of the onsets is unsure, and the birefringence may owe something to that order.", "HSE06 can hold up moments and open a false gap in a compound of a 4d or 5d metal that is really a metal, as many ruthenates and molybdates are.", "The remaining notes are on the crystal's structure and ground state.", "In its magnetic order, a distortion shifts atoms by up to 0.06 Å, which is averaged out in the structure that is given.", "Without a U, the gap in r²SCAN of a compound with moments on an open d shell can be several times too narrow.", "The ground state leaves out spin–orbit coupling, which is strong on Ru, and can change or remove the moments, and with them the order and any gap."]}, "run_times": {"this_property": ["HSE06 single point with band energies (44 atoms, 18 k-points, bands at 7 k-points, spin-polarised): 2.6 min on 32 vCPUs (Intel Xeon).", "r²SCAN single point with independent-particle optics, 2 runs (44 atoms, 72 k-points, spin-polarised): 2.1 min (1 k-point for the optics, 90 empty bands) and 55 min (158 empty bands) on 16 vCPUs (AMD EPYC).", "Together these used 17 vCPU-hours."]}}